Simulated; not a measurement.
{"formula": "K2UO4", "space_group": "I4/mmm", "property": "band gap", "method": {"name": "HSE06, without phonons or spin–orbit coupling, but for the values that name the coupling", "program": "dft", "known_error": "In our three tests on gaps that end in an empty f level, HSE06 without spin–orbit coupling lay 0 to 1.1 eV above the measured optical gap."}, "notes": ["The change that spin–orbit coupling makes to the gap is from HSE06 made self-consistent with it.", "Coordinates of k are in the reciprocal axes of the conventional cell."], "values": {"band_gap_eV": 3.92, "gap_type": "indirect", "valence_top_at": "zone-boundary point k = (0, 0, 1)", "conduction_bottom_at": "zone-boundary point k = (0.5, 0.5, 0.5)", "least_direct_gap_eV": 4.09, "least_direct_gap_at": "zone-boundary point k = (0, 0, 1)", "band_gap_with_spin_orbit_eV": 3.2, "least_direct_gap_with_spin_orbit_eV": 3.67}, "structure": {"cell": {"a": 4.34, "c": 13.2}, "sites": [["K", "4e", 0, 0, 0.3491], ["U", "2a", 0, 0, 0], ["O", "4c", 0, 0.5, 0], ["O", "4e", 0, 0, 0.146]], "relaxed_in": "r²SCAN", "starting_structure": "a measured one from the Crystallography Open Database"}, "ground_state": {"method": "r²SCAN", "program": "dft", "energy_above_hull_meV_per_atom": 0, "band_gap_eV": 2.24, "band_gap_with_spin_orbit_eV": 1.67, "magnetic_order": "none"}, "run_times": {"this_property": ["HSE06 single point with band energies, 2 runs (7 atoms, bands at 1 k-point): 16 s (72 k-points) and 66 s (32 k-points) on 16 vCPUs (AMD EPYC).", "HSE06+SOC single point with band energies (7 atoms, 32 k-points, bands at 1 k-point): 6.8 min on 16 vCPUs (AMD EPYC).", "Together these used 2.2 vCPU-hours."]}}